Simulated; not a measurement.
{"formula": "LiAg3Ru2O6", "space_group": "C2/m", "property": "electronic permittivity and Born charges", "method": {"name": "HSE06 perturbation theory, with the ions held, on the structure from r²SCAN, in its magnetic order", "program": "dft", "known_error": "In our tests of HSE06 on 15 magnetic insulators, beside four in which it gave no value or didn't finish, the electronic permittivity was typically 6% from the measured one, and no crystal's mean error was much over 10%, except in two compounds of Eu, whose values were 20 and 51% too high, but no tested crystal had a moment on a 4d or 5d metal."}, "notes": ["HSE06, or a U, can also open a gap in a crystal that is really a metal, and an insulator's response then doesn't apply to it.", "The indices and the reflectance, at normal incidence, hold well below the gap and above the vibrations, and the polarisability is by Clausius and Mossotti's relation. A single permittivity is a mean over directions, and the single index and the reflectance follow from the mean electronic permittivity. The principal indices are listed lowest first, and the birefringence is their spread.", "Tensors have x along a and y in the plane of a and b, and a Born tensor is that of the atom at its site's listed position, with a row for each direction of the field. An element's sites are numbered in the structure's order.", "The structure's stability wasn't tested in HSE06.", "The remaining notes are on the crystal's structure and ground state.", "Without a U, r²SCAN can turn an insulating oxide or halide with moments into a metal.", "r²SCAN can give a metal moments that are too large, or that the real one lacks, and can choose the wrong order."], "caution": "Some of these results are doubtful; see the notes after them.", "structure": {"cell": {"a": 5.174, "b": 8.957, "c": 6.569, "beta": 105.13}, "sites": [["Li", "2a", 0, 0, 0], ["Ag", "2d", 0, 0.5, 0.5], ["Ag", "4h", 0, 0.1682, 0.5], ["Ru", "4g", 0, 0.3331, 0], ["O", "4i", 0.4059, 0, 0.1684], ["O", "8j", 0.1187, 0.1742, 0.8318]], "relaxed_in": "r²SCAN", "starting_structure": "a measured one from the Crystallography Open Database"}, "values": {"electronic_permittivity": 7.73, "refractive_index": 2.78, "principal_refractive_indices": [2.757, 2.761, 2.82], "birefringence": 0.063, "reflectance_below_the_gap": 0.222, "electronic_polarisability_Å3_per_formula_unit": 24.3, "electronic_permittivity_tensor": [[7.63, 0, 0.02], [0, 7.6, 0], [0.02, 0, 7.95]], "born_charges_e": [{"site": "Li", "mean": 1.06, "tensor": [[1.33, 0, 0], [0, 1.34, 0], [0, 0, 0.5]]}, {"site": "Ag1", "mean": 1.2, "tensor": [[0.64, 0, -0.23], [0, 0.78, 0], [-0.13, 0, 2.16]]}, {"site": "Ag2", "mean": 1.21, "tensor": [[0.76, 0, 0.11], [0, 0.71, 0], [0.08, 0, 2.16]]}, {"site": "Ru", "mean": 4.37, "tensor": [[5.31, 0, -0.03], [0, 5.31, 0], [-0.04, 0, 2.48]]}, {"site": "O1", "mean": -2.24, "tensor": [[-1.47, 0, 0.67], [0, -3.24, 0], [0.61, 0, -2.0]]}, {"site": "O2", "mean": -2.23, "tensor": [[-2.79, 0.74, -0.32], [0.74, -1.92, -0.6], [-0.29, -0.51, -1.99]]}]}, "ground_state": {"method": "r²SCAN", "program": "dft", "energy_above_hull_meV_per_atom": 0, "magnetic_order": "ferromagnetic", "kind_of_order_is_decided_in_this_method": false}, "notes_on_the_results": {"notes": ["The crystal has no gap in r²SCAN, and a separate run found one of 1.19 eV in HSE06.", "Where the gap without exact exchange is narrow or closed, as it is here, HSE06's electronic permittivity can be far off.", "The remaining notes are on the crystal's structure and ground state.", "The magnetic order is undecided, since the lowest states are too close to rank with confidence.", "The ground state leaves out spin–orbit coupling, which is strong on Ru, and can change or remove the moments, and with them the order and any gap."]}, "run_times": {"this_property": ["HSE06 single point (12 atoms, 63 k-points, spin-polarised): 28 s on 16 vCPUs (Intel Xeon).", "HSE06 DFPT permittivity and Born charges with their ground state (12 atoms, 63 k-points, further k-points of its own for the field's response, spin-polarised): 11 min on 32 vCPUs (Intel Xeon).", "Together these used 6.0 vCPU-hours."]}}